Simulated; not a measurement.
{"material": "amorphous Ta₂O₅ on Si₃Ge", "family": "amorphous insulators on silicon, germanium and other cubic channels", "design": {"channel": "Si3Ge", "host": "Ta", "guest": null, "share": 0.2, "nitrogen": 0}, "what": "one periodic stack of amorphous Ta₂O₅ and Si₃Ge(001), with two interfaces", "formula": "Ta32Ge24O96Si64", "method": "A stack is periodic, with two abrupt interfaces on Si₃Ge(001), and has no native oxide, interlayer, hydrogen or fixed charge. The insulator has just enough extra anions to take the electrons of the faces' cut bonds. The channel is an unstrained, ordered cell of eight atoms, and not a random alloy. The insulator was melted and quenched between the faces by the learned potential PET-MAD, with every mass set to 25 u, under restraints that keep the channel whole, its back bonds free of anions, the anions apart and the film unpolarised. Then r²SCAN relaxed it for up to about eight steps at one k-point, with the channel's inner planes held, and lined up the two sides by the potentials at their atoms. The insulator's edges are medians over 6 cells of the glass alone, which PET-MAD quenched and r²SCAN relaxed. They are from PBE0 with 1/ε∞ of exact exchange, in one snapshot of PET-MAD's zero-point and 300 K vibrations. The channel's edges are HSE06's at r²SCAN's lattice, with the valence edge raised as spin–orbit coupling raises r²SCAN's. The code is our DFT code, but for the channel's lattice and spin–orbit shift and the glass's ε∞, which are VASP's.", "check_against_measurements": {"summary": "This method failed its check, against internal photoemission from one group on 12 channels and photoemission from seven groups on silicon. Between channels, a change in the insulator's conduction edge over the channel's valence edge was 0.68 eV off (root mean square), where 0.5 was allowed and predicting no change gives 0.70. A change of insulator was 0.69 eV off for electrons, against 0.64, and 0.87 for holes, against 0.92. Without silica, both were about twice as far off as predicting no change. Against internal photoemission, the conduction edges of insulators other than silica lay 0.5 eV too low on silicon, on average, and 0.5 eV too high on germanium. Barriers for holes were 0.7 eV too high on average, and Al₂O₃'s and HfO₂'s on silicon 0.9 to 2.3 eV too high. Nine of the alloy channels weren't compared, SiGe among them. The channel's gap, which the barrier for electrons subtracts, is unchecked, as are the density, the permittivity and the bonds.", "properties": {}}, "caveats": ["The potential feels no long-range field, and it sets where the ions near the interface end up, and so the interface's dipole. Melting eight pairs again in r²SCAN moved their mean barriers by up to 0.7 eV, and the standard errors leave that out.", "A stack has a gap if r²SCAN gives it over 0.3 eV at its one k-point. The others are averaged in, and the mean is unsound if they are the majority.", "By our own rule, a cell is partly crystallised if its cations' strongest Bragg peak is over half a perfect crystal's. Glassy ones have 0.15 to 0.4 of it, and some lie between.", "The hybrid's gaps of these glasses can miss those of real films by about 2 eV either way. Silica's is 9.9 eV against a measured 8.9 (Afanas'ev and Stesmans, 2000)."], "against_photoemission": "This very pair wasn't compared. In the check's Ta₂O₅ on Si, the barrier for holes is 0.53 eV above one group's measured value. This design may miss by another amount.", "this_stack": {"electron_barrier_ev": 0.969, "hole_barrier_ev": 3.795, "r2scan_gap_at_one_k_point_ev": 0.878}, "mean_of_all_stacks": {"electron_barrier_ev": 0.82, "hole_barrier_ev": 3.944, "percent_with_a_gap": 90.0}, "partly_crystallised": false, "strongest_bragg_peak_of_the_cations": 0.208, "mean_atom_of_the_channel_faces": {"bonds_to_insulator_anions": 2.062, "bonds_to_insulator_cations": 0.062, "bonds_along_the_face": 0.0, "share_with_under_four_bonds": 0.0}, "largest_force_left_ev_angstrom": 0.065, "quench_ps": 14.1, "structure_from_learned_potential": {"lattice_angstrom": [[10.99, 0.0, 0.0], [0.0, 10.99, 0.0], [0.0, 0.0, 31.973]], "sites_fractional": [["Si", 0.0424, 0.0255, 0.4318], ["Si", 0.2271, 0.2382, 0.4178], ["Si", 0.9715, 0.4911, 0.4453], ["Si", 0.2782, 0.7769, 0.4287], ["Si", 0.4577, 0.9996, 0.4285], ["Si", 0.7991, 0.2563, 0.4402], ["Si", 0.5267, 0.5084, 0.4333], ["Si", 0.7219, 0.7282, 0.4337], ["Ge", 0.1041, 0.3861, 0.3851], ["Si", 0.3657, 0.1238, 0.3786], ["Ge", 0.1257, 0.871, 0.3875], ["Si", 0.3839, 0.623, 0.3904], ["Ge", 0.633, 0.3557, 0.3941], ["Si", 0.8897, 0.1257, 0.3903], ["Ge", 0.6174, 0.8804, 0.3926], ["Si", 0.875, 0.6232, 0.3923], ["Si", 0.9981, 0.248, 0.3422], ["Ge", 0.2438, 0.9933, 0.3399], ["Si", 0.9954, 0.745, 0.346], ["Ge", 0.2513, 0.5025, 0.3453], ["Si", 0.5033, 0.2502, 0.3441], ["Ge", 0.7517, 0.002, 0.3476], ["Si", 0.5012, 0.7513, 0.3453], ["Ge", 0.7501, 0.4964, 0.3471], ["Si", 0.1236, 0.1264, 0.3008], ["Si", 0.3764, 0.3736, 0.3008], ["Si", 0.1236, 0.6264, 0.3008], ["Si", 0.3764, 0.8736, 0.3008], ["Si", 0.6236, 0.1264, 0.3008], ["Si", 0.8764, 0.3736, 0.3008], ["Si", 0.6236, 0.6264, 0.3008], ["Si", 0.8764, 0.8736, 0.3008], ["Si", 0.9986, 0.0014, 0.2587], ["Si", 0.2514, 0.2486, 0.2587], ["Si", 0.9986, 0.5014, 0.2587], ["Si", 0.2514, 0.7486, 0.2587], ["Si", 0.4986, 0.0014, 0.2587], ["Si", 0.7514, 0.2486, 0.2587], ["Si", 0.4986, 0.5014, 0.2587], ["Si", 0.7514, 0.7486, 0.2587], ["Ge", 0.1236, 0.3736, 0.2158], ["Si", 0.3764, 0.1264, 0.2158], ["Ge", 0.1236, 0.8736, 0.2158], ["Si", 0.3764, 0.6264, 0.2158], ["Ge", 0.6236, 0.3736, 0.2158], ["Si", 0.8764, 0.1264, 0.2158], ["Ge", 0.6236, 0.8736, 0.2158], ["Si", 0.8764, 0.6264, 0.2158], ["Si", 0.9986, 0.2486, 0.1719], ["Ge", 0.2514, 0.0014, 0.1719], ["Si", 0.9986, 0.7486, 0.1719], ["Ge", 0.2514, 0.5014, 0.1719], ["Si", 0.4986, 0.2486, 0.1719], ["Ge", 0.7514, 0.0014, 0.1719], ["Si", 0.4986, 0.7486, 0.1719], ["Ge", 0.7514, 0.5014, 0.1719], ["Si", 0.1236, 0.1264, 0.1289], ["Si", 0.3764, 0.3736, 0.1289], ["Si", 0.1236, 0.6264, 0.1289], ["Si", 0.3764, 0.8736, 0.1289], ["Si", 0.6236, 0.1264, 0.1289], ["Si", 0.8764, 0.3736, 0.1289], ["Si", 0.6236, 0.6264, 0.1289], ["Si", 0.8764, 0.8736, 0.1289], ["Si", 0.9971, 0.0069, 0.0859], ["Si", 0.2454, 0.2542, 0.0874], ["Si", 0.9977, 0.5034, 0.086], ["Si", 0.249, 0.7524, 0.0859], ["Si", 0.4947, 0.0047, 0.0863], ["Si", 0.7479, 0.2513, 0.0865], ["Si", 0.4961, 0.5025, 0.0888], ["Si", 0.7489, 0.7521, 0.0882], ["Ge", 0.1159, 0.3729, 0.0425], ["Si", 0.3753, 0.1389, 0.0452], ["Ge", 0.1248, 0.8808, 0.0425], ["Si", 0.3778, 0.6272, 0.0459], ["Ge", 0.6147, 0.374, 0.046], ["Si", 0.8741, 0.1362, 0.0426], ["Ge", 0.6157, 0.8705, 0.0457], ["Si", 0.8791, 0.6374, 0.0453], ["Si", 0.0088, 0.2391, 0.9957], ["Ge", 0.2329, 0.038, 0.9995], ["Si", 0.977, 0.7817, 0.0013], ["Ge", 0.2683, 0.4847, 0.003], ["Si", 0.4764, 0.2743, 0.9997], ["Ge", 0.7609, 0.9835, 0.0048], ["Si", 0.5156, 0.7272, 0.0018], ["Ge", 0.7258, 0.5268, 0.0084], ["Ta", 0.8436, 0.3702, 0.6189], ["O", 0.9144, 0.9076, 0.6869], ["O", 0.0564, 0.5831, 0.7957], ["Ta", 0.7452, 0.4502, 0.7163], ["O", 0.3705, 0.2462, 0.5376], ["O", 0.3242, 0.162, 0.6127], ["O", 0.7557, 0.2532, 0.9114], ["O", 0.3687, 0.8871, 0.4451], ["O", 0.7626, 0.0605, 0.708], ["O", 0.7857, 0.7083, 0.5659], ["O", 0.4693, 0.7067, 0.7444], ["O", 0.9136, 0.1137, 0.5471], ["O", 0.8715, 0.8753, 0.9878], ["Ta", 0.5797, 0.7369, 0.6992], ["O", 0.9666, 0.2962, 0.9518], ["Ta", 0.3572, 0.0818, 0.7356], ["O", 0.7241, 0.4287, 0.6521], ["O", 0.1889, 0.2929, 0.8204], ["O", 0.926, 0.5086, 0.5982], ["Ta", 0.0732, 0.1897, 0.7931], ["Ta", 0.6441, 0.1474, 0.7489], ["O", 0.5361, 0.2043, 0.9608], ["O", 0.9773, 0.5343, 0.9209], ["O", 0.2903, 0.0518, 0.9478], ["O", 0.5609, 0.8384, 0.5822], ["O", 0.4497, 0.4433, 0.8751], ["O", 0.628, 0.6142, 0.4414], ["O", 0.2127, 0.0846, 0.7753], ["O", 0.2095, 0.723, 0.4712], ["O", 0.7802, 0.4541, 0.9642], ["O", 0.5807, 0.5603, 0.8074], ["O", 0.8854, 0.5522, 0.7031], ["O", 0.0201, 0.9704, 0.4794], ["Ta", 0.8672, 0.4041, 0.9167], ["O", 0.9421, 0.77, 0.748], ["O", 0.0905, 0.6413, 0.5558], ["O", 0.5127, 0.3682, 0.752], ["O", 0.103, 0.1296, 0.9886], ["O", 0.5135, 0.8725, 0.6704], ["Ta", 0.4558, 0.2612, 0.4886], ["O", 0.3229, 0.2937, 0.4518], ["O", 0.9589, 0.0683, 0.7598], ["O", 0.4918, 0.106, 0.7762], ["O", 0.4492, 0.7858, 0.9621], ["O", 0.5872, 0.1626, 0.5857], ["O", 0.7326, 0.2024, 0.7989], ["O", 0.1372, 0.8343, 0.8021], ["Ta", 0.2237, 0.0307, 0.628], ["O", 0.4786, 0.0977, 0.4671], ["O", 0.2133, 0.5497, 0.957], ["Ta", 0.1185, 0.6405, 0.9173], ["O", 0.979, 0.7189, 0.6412], ["Ta", 0.7319, 0.1478, 0.5397], ["O", 0.2582, 0.7548, 0.9092], ["O", 0.9644, 0.6031, 0.4823], ["O", 0.9124, 0.2512, 0.6537], ["O", 0.6107, 0.2527, 0.5136], ["O", 0.1661, 0.0277, 0.565], ["Ta", 0.4575, 0.2616, 0.5927], ["O", 0.2858, 0.5226, 0.5196], ["O", 0.4892, 0.451, 0.4806], ["O", 0.2868, 0.2734, 0.8944], ["O", 0.5081, 0.1777, 0.8797], ["Ta", 0.6425, 0.1355, 0.9159], ["O", 0.7276, 0.8026, 0.7271], ["O", 0.7978, 0.0469, 0.6155], ["Ta", 0.2784, 0.9173, 0.8091], ["O", 0.5002, 0.165, 0.7049], ["O", 0.7876, 0.4524, 0.773], ["Ta", 0.1358, 0.5948, 0.5004], ["O", 0.1417, 0.1339, 0.4412], ["Ta", 0.4154, 0.3362, 0.7034], ["Ta", 0.9841, 0.737, 0.8153], ["O", 0.9726, 0.1362, 0.8377], ["O", 0.7422, 0.7858, 0.4807], ["O", 0.3399, 0.4977, 0.8033], ["O", 0.7224, 0.4796, 0.8853], ["O", 0.3811, 0.8189, 0.8405], ["O", 0.9715, 0.8504, 0.5639], ["O", 0.3778, 0.3749, 0.9844], ["Ta", 0.5821, 0.5426, 0.8648], ["O", 0.2841, 0.2467, 0.7225], ["O", 0.852, 0.6274, 0.8243], ["O", 0.7264, 0.0382, 0.8711], ["O", 0.6973, 0.9771, 0.5335], ["O", 0.0378, 0.7307, 0.8702], ["O", 0.6184, 0.6314, 0.9861], ["Ta", 0.949, 0.6816, 0.5861], ["O", 0.8853, 0.8988, 0.8114], ["O", 0.4696, 0.9662, 0.9038], ["O", 0.0579, 0.0526, 0.6415], ["O", 0.5542, 0.68, 0.5208], ["Ta", 0.4563, 0.5392, 0.7629], ["O", 0.2696, 0.0386, 0.8541], ["Ta", 0.8146, 0.0667, 0.8245], ["O", 0.4574, 0.3412, 0.6457], ["Ta", 0.4446, 0.7873, 0.6207], ["O", 0.9287, 0.3892, 0.857], ["O", 0.789, 0.1703, 0.4817], ["O", 0.1101, 0.4528, 0.4672], ["Ta", 0.9275, 0.4722, 0.8068], ["O", 0.7105, 0.9934, 0.7775], ["O", 0.4897, 0.654, 0.6542], ["Ta", 0.8855, 0.0718, 0.6598], ["Ta", 0.8711, 0.7219, 0.6904], ["O", 0.8756, 0.3793, 0.4535], ["O", 0.0472, 0.737, 0.9604], ["O", 0.5467, 0.6922, 0.8898], ["Ta", 0.419, 0.8055, 0.9022], ["O", 0.4991, 0.4263, 0.57], ["O", 0.9963, 0.3276, 0.7732], ["O", 0.7017, 0.0236, 0.956], ["O", 0.7154, 0.2832, 0.7187], ["Ta", 0.4423, 0.5581, 0.5398], ["Ta", 0.3538, 0.1153, 0.8974], ["Ta", 0.2838, 0.4047, 0.853], ["O", 0.7294, 0.7028, 0.6601], ["Ta", 0.0227, 0.9919, 0.5384], ["O", 0.2859, 0.0289, 0.6832], ["Ta", 0.6737, 0.8018, 0.5361], ["Ta", 0.8557, 0.9308, 0.7469], ["O", 0.3587, 0.4956, 0.7137], ["O", 0.3859, 0.6617, 0.581], ["O", 0.2933, 0.8744, 0.6186], ["O", 0.1839, 0.5171, 0.8746], ["O", 0.6143, 0.5555, 0.7191], ["O", 0.7834, 0.2938, 0.5727], ["O", 0.3568, 0.9171, 0.7567]]}, "structure_after_r2scan": {"lattice_angstrom": [[10.99, 0.0, 0.0], [0.0, 10.99, 0.0], [0.0, 0.0, 31.973]], "sites_fractional": [["Si", 0.0441, 0.0291, 0.4305], ["Si", 0.2287, 0.237, 0.4148], ["Si", 0.9773, 0.4875, 0.4389], ["Si", 0.2777, 0.778, 0.4281], ["Si", 0.4565, 0.9993, 0.4257], ["Si", 0.7968, 0.2621, 0.4358], ["Si", 0.5258, 0.5129, 0.431], ["Si", 0.7229, 0.7281, 0.4308], ["Ge", 0.1045, 0.3845, 0.3846], ["Si", 0.3649, 0.1226, 0.3764], ["Ge", 0.1233, 0.8703, 0.3877], ["Si", 0.3817, 0.6249, 0.3897], ["Ge", 0.6296, 0.3568, 0.393], ["Si", 0.8902, 0.1269, 0.3892], ["Ge", 0.6173, 0.8818, 0.3919], ["Si", 0.8752, 0.625, 0.3909], ["Si", 0.9985, 0.2486, 0.3413], ["Ge", 0.2414, 0.991, 0.3392], ["Si", 0.9946, 0.7452, 0.3448], ["Ge", 0.2507, 0.5028, 0.3447], ["Si", 0.5028, 0.2495, 0.343], ["Ge", 0.7525, 0.0026, 0.3466], ["Si", 0.5006, 0.7517, 0.3447], ["Ge", 0.7504, 0.4981, 0.346], ["Si", 0.1236, 0.1264, 0.3008], ["Si", 0.3764, 0.3736, 0.3008], ["Si", 0.1236, 0.6264, 0.3008], ["Si", 0.3764, 0.8736, 0.3008], ["Si", 0.6236, 0.1264, 0.3008], ["Si", 0.8764, 0.3736, 0.3008], ["Si", 0.6236, 0.6264, 0.3008], ["Si", 0.8764, 0.8736, 0.3008], ["Si", 0.9986, 0.0014, 0.2587], ["Si", 0.2514, 0.2486, 0.2587], ["Si", 0.9986, 0.5014, 0.2587], ["Si", 0.2514, 0.7486, 0.2587], ["Si", 0.4986, 0.0014, 0.2587], ["Si", 0.7514, 0.2486, 0.2587], ["Si", 0.4986, 0.5014, 0.2587], ["Si", 0.7514, 0.7486, 0.2587], ["Ge", 0.1236, 0.3736, 0.2158], ["Si", 0.3764, 0.1264, 0.2158], ["Ge", 0.1236, 0.8736, 0.2158], ["Si", 0.3764, 0.6264, 0.2158], ["Ge", 0.6236, 0.3736, 0.2158], ["Si", 0.8764, 0.1264, 0.2158], ["Ge", 0.6236, 0.8736, 0.2158], ["Si", 0.8764, 0.6264, 0.2158], ["Si", 0.9986, 0.2486, 0.1719], ["Ge", 0.2514, 0.0014, 0.1719], ["Si", 0.9986, 0.7486, 0.1719], ["Ge", 0.2514, 0.5014, 0.1719], ["Si", 0.4986, 0.2486, 0.1719], ["Ge", 0.7514, 0.0014, 0.1719], ["Si", 0.4986, 0.7486, 0.1719], ["Ge", 0.7514, 0.5014, 0.1719], ["Si", 0.1236, 0.1264, 0.1289], ["Si", 0.3764, 0.3736, 0.1289], ["Si", 0.1236, 0.6264, 0.1289], ["Si", 0.3764, 0.8736, 0.1289], ["Si", 0.6236, 0.1264, 0.1289], ["Si", 0.8764, 0.3736, 0.1289], ["Si", 0.6236, 0.6264, 0.1289], ["Si", 0.8764, 0.8736, 0.1289], ["Si", 0.0022, 0.0027, 0.0861], ["Si", 0.2472, 0.2523, 0.0869], ["Si", 0.9992, 0.5023, 0.0861], ["Si", 0.2505, 0.7505, 0.086], ["Si", 0.4968, 0.0028, 0.0864], ["Si", 0.7499, 0.2491, 0.0863], ["Si", 0.5014, 0.4961, 0.0878], ["Si", 0.7503, 0.7514, 0.0884], ["Ge", 0.1177, 0.3725, 0.0417], ["Si", 0.3769, 0.1343, 0.0442], ["Ge", 0.1282, 0.8769, 0.0408], ["Si", 0.3816, 0.6252, 0.0466], ["Ge", 0.6187, 0.3657, 0.042], ["Si", 0.8796, 0.1325, 0.0438], ["Ge", 0.6194, 0.8708, 0.0452], ["Si", 0.8814, 0.6372, 0.0453], ["Si", 0.0128, 0.2332, 0.9968], ["Ge", 0.2356, 0.035, 0.9987], ["Si", 0.9775, 0.7796, 0.0001], ["Ge", 0.2749, 0.4824, 0.0045], ["Si", 0.4731, 0.2656, 0.9966], ["Ge", 0.7686, 0.9823, 0.0061], ["Si", 0.5208, 0.7237, 0.0033], ["Ge", 0.731, 0.5261, 0.0087], ["Ta", 0.8283, 0.3596, 0.6191], ["O", 0.936, 0.8969, 0.6895], ["O", 0.0767, 0.572, 0.796], ["Ta", 0.7452, 0.4371, 0.7193], ["O", 0.3651, 0.2402, 0.5318], ["O", 0.3238, 0.1536, 0.6065], ["O", 0.7543, 0.2587, 0.9113], ["O", 0.3671, 0.8898, 0.4442], ["O", 0.7755, 0.0439, 0.7088], ["O", 0.7752, 0.6979, 0.5629], ["O", 0.4754, 0.7075, 0.7429], ["O", 0.8993, 0.1052, 0.546], ["O", 0.8743, 0.8747, 0.9849], ["Ta", 0.5915, 0.7421, 0.6982], ["O", 0.9658, 0.291, 0.9531], ["Ta", 0.3771, 0.0827, 0.7333], ["O", 0.71, 0.4058, 0.6562], ["O", 0.2014, 0.2913, 0.8213], ["O", 0.9046, 0.5029, 0.5998], ["Ta", 0.0919, 0.1869, 0.7935], ["Ta", 0.6697, 0.1392, 0.7509], ["O", 0.5126, 0.1953, 0.9534], ["O", 0.9984, 0.5234, 0.9178], ["O", 0.293, 0.042, 0.9461], ["O", 0.5646, 0.8381, 0.5811], ["O", 0.47, 0.4447, 0.8741], ["O", 0.631, 0.6134, 0.4398], ["O", 0.2294, 0.0873, 0.7725], ["O", 0.2095, 0.7231, 0.4704], ["O", 0.7937, 0.4665, 0.9626], ["O", 0.5952, 0.5642, 0.8067], ["O", 0.8811, 0.5419, 0.7012], ["O", 0.0203, 0.9753, 0.4786], ["Ta", 0.8768, 0.4031, 0.9173], ["O", 0.9537, 0.7556, 0.7485], ["O", 0.0744, 0.6226, 0.5547], ["O", 0.5647, 0.3755, 0.7424], ["O", 0.1078, 0.127, 0.9858], ["O", 0.5209, 0.8744, 0.6695], ["Ta", 0.4543, 0.2637, 0.4838], ["O", 0.3258, 0.3022, 0.4467], ["O", 0.9737, 0.0598, 0.7607], ["O", 0.5118, 0.1129, 0.7748], ["O", 0.4565, 0.7847, 0.9631], ["O", 0.5819, 0.1488, 0.5804], ["O", 0.7547, 0.1927, 0.8016], ["O", 0.1553, 0.8332, 0.8012], ["Ta", 0.2302, 0.0249, 0.6268], ["O", 0.4805, 0.1012, 0.4635], ["O", 0.2242, 0.551, 0.9579], ["Ta", 0.1325, 0.6384, 0.9181], ["O", 0.9816, 0.7118, 0.6391], ["Ta", 0.7244, 0.1466, 0.5339], ["O", 0.2692, 0.7563, 0.9094], ["O", 0.9665, 0.6059, 0.4755], ["O", 0.9088, 0.2376, 0.6487], ["O", 0.6066, 0.2625, 0.5112], ["O", 0.1521, 0.0172, 0.5673], ["Ta", 0.4552, 0.2531, 0.5854], ["O", 0.2833, 0.5275, 0.5197], ["O", 0.4875, 0.457, 0.4784], ["O", 0.3048, 0.2755, 0.8938], ["O", 0.5223, 0.17, 0.8745], ["Ta", 0.6501, 0.1324, 0.9141], ["O", 0.7416, 0.7998, 0.7269], ["O", 0.8187, 0.006, 0.6185], ["Ta", 0.2952, 0.9195, 0.8098], ["O", 0.5256, 0.1633, 0.7028], ["O", 0.7999, 0.4445, 0.7744], ["Ta", 0.1279, 0.5947, 0.4981], ["O", 0.1462, 0.1345, 0.4402], ["Ta", 0.4452, 0.3296, 0.6981], ["Ta", 0.0069, 0.7264, 0.8145], ["O", 0.9945, 0.1274, 0.8384], ["O", 0.7457, 0.7842, 0.4782], ["O", 0.3677, 0.4775, 0.7994], ["O", 0.7401, 0.4863, 0.8839], ["O", 0.3945, 0.8209, 0.8411], ["O", 0.9618, 0.8376, 0.5586], ["O", 0.3791, 0.3724, 0.9834], ["Ta", 0.5987, 0.548, 0.8643], ["O", 0.3145, 0.2509, 0.7226], ["O", 0.8715, 0.6197, 0.8234], ["O", 0.7489, 0.0329, 0.8738], ["O", 0.6882, 0.9773, 0.5282], ["O", 0.0539, 0.7252, 0.8694], ["O", 0.6212, 0.6277, 0.9861], ["Ta", 0.9375, 0.672, 0.5848], ["O", 0.9043, 0.8881, 0.8123], ["O", 0.4869, 0.967, 0.9055], ["O", 0.0721, 0.0502, 0.6467], ["O", 0.5459, 0.6877, 0.5169], ["Ta", 0.4804, 0.5406, 0.7595], ["O", 0.2886, 0.0428, 0.8538], ["Ta", 0.8371, 0.0572, 0.8266], ["O", 0.4518, 0.3293, 0.6396], ["Ta", 0.4526, 0.7834, 0.6194], ["O", 0.9381, 0.3787, 0.8564], ["O", 0.7825, 0.1746, 0.4775], ["O", 0.1102, 0.45, 0.4673], ["Ta", 0.9427, 0.4632, 0.807], ["O", 0.7301, 0.9857, 0.7798], ["O", 0.5066, 0.6539, 0.6537], ["Ta", 0.8975, 0.0587, 0.6614], ["Ta", 0.8803, 0.7132, 0.6897], ["O", 0.875, 0.3817, 0.4508], ["O", 0.0473, 0.7318, 0.9589], ["O", 0.5575, 0.6959, 0.8899], ["Ta", 0.4306, 0.8071, 0.9041], ["O", 0.4941, 0.4218, 0.5659], ["O", 0.0115, 0.3205, 0.7722], ["O", 0.7052, 0.0391, 0.9594], ["O", 0.7554, 0.2654, 0.7215], ["Ta", 0.4403, 0.5572, 0.5365], ["Ta", 0.3703, 0.1177, 0.8995], ["Ta", 0.3053, 0.4047, 0.8519], ["O", 0.7395, 0.7099, 0.6584], ["Ta", 0.0127, 0.9852, 0.5375], ["O", 0.3059, 0.0337, 0.6812], ["Ta", 0.6711, 0.7991, 0.5322], ["Ta", 0.8745, 0.9195, 0.7486], ["O", 0.3859, 0.487, 0.7116], ["O", 0.3945, 0.6584, 0.5809], ["O", 0.2993, 0.8689, 0.6187], ["O", 0.2121, 0.5225, 0.8735], ["O", 0.6342, 0.5707, 0.7202], ["O", 0.77, 0.2853, 0.5723], ["O", 0.3781, 0.9229, 0.7578]]}, "definitions": "The barrier for holes is the channel's valence edge less the insulator's, and that for electrons is the insulator's conduction edge less the channel's. By our own rule, the glass's valence edge passes over one filled level for every 20 anions, which in oxides usually puts it 0.2 to 0.7 eV under the highest, and with nitrogen can put it further. Its conduction edge passes over up to as many empty levels that are spread over fewer than ten atoms.", "run_times": ["r²SCAN and HSE06 on the channel's crystal in our DFT code (8 atoms): 120 s on 16 vCPUs (Intel Xeon).", "melt, quench and vibrations of the glass with PET-MAD, 6 runs (98 atoms): 900 to 1,981 s each on 4 vCPUs (AMD EPYC, Intel Xeon).", "r²SCAN relaxation of the glass in our DFT code, 6 runs (98 atoms): 135 to 507 s each on 16 vCPUs (AMD EPYC, Intel Xeon).", "levels of the glass in our DFT code, once with HSE06 and twice with dielectric-dependent PBE0, 6 runs (98 atoms): 205 to 414 s each on 16 vCPUs (AMD EPYC).", "melt and quench of the insulator on the channel with PET-MAD, 10 runs (216 atoms): 1,011 to 1,139 s each on 16 vCPUs (AMD EPYC).", "r²SCAN relaxation of the stack in our DFT code, 10 runs (216 atoms): 142 to 474 s each on 16 vCPUs (AMD EPYC, Intel Xeon)."]}